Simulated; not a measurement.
{"formula": "Cr5P3", "space_group": "I4/mcm", "property": "orbital make-up of the electronic states", "method": {"name": "r²SCAN, with Löwdin's projections of the states", "program": "our DFT code", "known_error": "In our tests on 61 crystals, our DFT code and VASP agreed within 0.05 eV on a centre and 1 point on a share nine times in ten, but another choice of orbitals often changes a share by 10 to 60% of itself, and typically moves a centre by 0.1 eV, or by 0.3 for an early metal's d and 0.7 for a metal's p."}, "notes": ["Our DFT code projects the states on free atoms' orbitals, made orthogonal by Löwdin's method, and our own script averages over energy, so counts and shares are approximate.", "A shell's centre is the mean energy of the middle 80% of its filled states, over all its element's atoms, and its marks are the means around their 10% and 90% points. Its count includes its share of the bonds, so a formally empty shell has one too.", "Energies are from the Fermi level, and states are counted down to −17 eV. A shell may have gaps between its marks, so its centre is a mean and needn't be a level. Weight in a distant band can pull a mark far out, and the centre too.", "Densities of states are of both spins, and are converged to about 5%, except beside narrow peaks and in dips. Those at the Fermi level are averaged over about 0.1 eV, so beside a steep edge they take in its tail.", "The rest of the states lies in shells that aren't named, such as most elements' outer s, or in no orbital, as between the atoms. Most metals' empty p shells aren't projected on, so their neighbours' counts and shares take in part of that weight.", "The remaining notes are on the crystal's structure and ground state.", "r²SCAN puts the magnetic metals Cr, Fe and Co too low in energy beside many of their compounds, so one that has been made can seem unstable, most of all where that element is among its competing phases.", "r²SCAN can give a metal moments that are too large, or that the real one lacks, and can choose the wrong order."], "caution": "The crystal's structure or ground state is in some doubt; see the notes after the results.", "values": {"filled_shells": {"Cr 3d": {"electrons_per_atom": 5.3, "centre_eV": -2.42, "lower_mark_eV": -5.9, "upper_mark_eV": -0.4}, "P 3p": {"electrons_per_atom": 3.6, "centre_eV": -5.34, "lower_mark_eV": -7.8, "upper_mark_eV": -2.7}}, "states_at_the_fermi_level_per_eV_per_atom": 0.71, "mean_states_per_eV_per_atom_in_ranges_from_the_fermi_level": {"−1.5 to 0 eV": 0.81, "−0.3 to 0 eV": 0.9, "0 to 0.3 eV": 0.57, "0 to 1.5 eV": 0.75}, "shares_at_the_fermi_level_percent": {"Cr 3d": 85, "P 3p": 8, "the rest": 7}, "states_at_the_fermi_level_per_eV_per_atom_of_its_element": {"Cr 3d": 0.96, "P 3p": 0.15}}, "structure": {"cell": {"a": 8.897, "c": 4.87}, "sites": [["Cr", "4b", 0, 0.5, 0.25], ["Cr", "16k", 0.0771, 0.2186, 0], ["P", "4a", 0, 0, 0.25], ["P", "8h", 0.1605, 0.6605, 0]], "relaxed_in": "r²SCAN", "starting_structure": "a calculated one from the Alexandria database"}, "ground_state": {"method": "r²SCAN", "program": "our DFT code", "energy_above_hull_meV_per_atom": 103, "magnetic_order": "antiferromagnetic"}, "notes_on_the_results": {"notes": ["Within 1.5 eV of the Fermi level the density of states, per eV and atom and averaged over about 0.1 eV, is highest (0.98) at −0.20 eV. Within 1.5 eV of the Fermi level it is lowest (0.50) at −1.20 eV.", "The remaining notes are on the crystal's structure and ground state.", "In its magnetic order, a distortion shifts atoms by up to 0.04 Å, which is averaged out in the structure that is given."]}, "run_times": {"this_property": ["Our DFT code, r²SCAN single point with density of states (16 atoms, 8×8×8 k-mesh, 15×15×15 k-mesh for the density of states, spin-polarised): 4.3 min on 16 vCPUs (AMD EPYC)."]}}